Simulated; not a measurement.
{"formula": "Hf3Ni2Pd2As4", "space_group": "Pm", "property": "orbital make-up of the electronic states", "method": {"name": "r²SCAN, with Löwdin's projections of the states", "program": "our DFT code", "known_error": "In our tests on 61 crystals, our DFT code and VASP agreed within 0.05 eV on a centre and 1 point on a share nine times in ten, but another choice of orbitals often changes a share by 10 to 60% of itself, and typically moves a centre by 0.1 eV, or by 0.3 for an early metal's d and 0.7 for a metal's p."}, "notes": ["Our DFT code projects the states on free atoms' orbitals, made orthogonal by Löwdin's method, and our own script averages over energy, so counts and shares are approximate.", "A shell's centre is the mean energy of the middle 80% of its filled states, over all its element's atoms, and its marks are the means around their 10% and 90% points. Its count includes its share of the bonds, so a formally empty shell has one too.", "Energies are from the Fermi level, and states are counted down to −12 eV, or −17 for Hf 5d, As 4s and As 4p. A shell may have gaps between its marks, so its centre is a mean and needn't be a level. Weight in a distant band can pull a mark far out, and the centre too.", "Densities of states are of both spins, and are converged to about 5%, except beside narrow peaks and in dips. Those at the Fermi level are averaged over about 0.1 eV, so beside a steep edge they take in its tail.", "The rest of the states lies in shells that aren't named, such as most elements' outer s, or in no orbital, as between the atoms. Most metals' empty p shells aren't projected on, so their neighbours' counts and shares take in part of that weight.", "These states are calculated without spin–orbit coupling, which would split Hf 5d."], "values": {"filled_shells": {"Hf 5d": {"electrons_per_atom": 3.1, "centre_eV": -3.34, "lower_mark_eV": null, "upper_mark_eV": -0.8}, "Ni 3d": {"electrons_per_atom": 8.9, "centre_eV": -2.12, "lower_mark_eV": -3.9, "upper_mark_eV": -0.9}, "Pd 4d": {"electrons_per_atom": 9.2, "centre_eV": -3.84, "lower_mark_eV": -5.7, "upper_mark_eV": -1.8}, "As 4s": {"electrons_per_atom": 1.5, "centre_eV": -12.3, "lower_mark_eV": -13.2, "upper_mark_eV": -7.9}, "As 4p": {"electrons_per_atom": 3.8, "centre_eV": -4.42, "lower_mark_eV": -6.7, "upper_mark_eV": -1.4}}, "states_at_the_fermi_level_per_eV_per_atom": 0.081, "mean_states_per_eV_per_atom_in_ranges_from_the_fermi_level": {"−1.5 to 0 eV": 0.59, "−0.3 to 0 eV": 0.12, "0 to 0.3 eV": 0.23, "0 to 1.5 eV": 0.44}, "shares_at_the_fermi_level_percent": {"Hf 5d": 36, "Ni 3d": 24, "As 4p": 23, "Pd 4d": 11, "As 4s": 1, "the rest": 5}, "states_at_the_fermi_level_per_eV_per_atom_of_its_element": {"Hf 5d": 0.11, "Ni 3d": 0.11, "Pd 4d": 0.049, "As 4s": 0.003, "As 4p": 0.051}}, "structure": {"cell": {"a": 6.506, "b": 3.825, "c": 7.513, "beta": 91.24}, "sites": [["Hf", "1a", 0, 0, 0], ["Hf", "1a", 0.4947, 0, 0.1212], ["Hf", "1b", 0.5637, 0.5, 0.4983], ["Ni", "1b", 0.187, 0.5, 0.2498], ["Ni", "1b", 0.6608, 0.5, 0.8695], ["Pd", "1a", 0.3987, 0, 0.7439], ["Pd", "1a", 0.8812, 0, 0.3825], ["As", "1a", 0.2723, 0, 0.4236], ["As", "1a", 0.7946, 0, 0.7022], ["As", "1b", 0.2745, 0.5, 0.9362], ["As", "1b", 0.7865, 0.5, 0.1749]], "relaxed_in": "r²SCAN", "starting_structure": "a calculated one from the Open Quantum Materials Database"}, "ground_state": {"method": "r²SCAN", "program": "our DFT code", "energy_above_hull_meV_per_atom": 22, "magnetic_order": "none"}, "notes_on_the_results": {"notes": ["Part of Hf 5d lies far down, among the s bands, which pull its lower mark down to −8.7 eV, so that isn't given as a value.", "Within 1.5 eV of the Fermi level the density of states, per eV and atom and averaged over about 0.1 eV, is highest (0.96) at −0.80 eV. Within 1.5 eV of the Fermi level it is lowest (0.076) at −0.05 eV."]}, "run_times": {"this_property": ["Our DFT code, r²SCAN single point with density of states (11 atoms, 270 k-points, 1,530-point k-mesh for the density of states): 2.6 min on 16 vCPUs (Intel Xeon)."]}}